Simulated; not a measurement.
{"material": "amorphous Sn₆₂Ga₂₆W₁₂ oxide", "family": "amorphous oxide semiconductors", "design": {"base": "Sn", "second": "Ga", "second_percent": 26, "third": "W", "third_percent": 12, "fourth": null, "fourth_percent": 0}, "nominal_atomic_percent": {"Ga": 8.7, "O": 66.56, "Sn": 20.74, "W": 4.01}, "method": "One cell of this glass, which learned potentials quenched from the melt and DFT then relaxed. One cell's values scatter about the glass's. Springs kept the hot anions from pairing. So fast a quench leaves more disorder than a real glass has, and the composition may really crystallise or unmix. VASP then calculated the cells in r²SCAN+rVV10 at one k-point, without spin. A cell counts as relaxed if no force is over 0.15 eV/Å. A learned potential proposes how the ions follow a strain or a field, and directions in which it slides are pinned. That can leave one cell's modulus a fifth too high. The moduli are Voigt's averages, an upper bound. Neighbours are counted within 1.32 times the cation's usual distance to its three nearest anions, and their means are over the cations. The mean bond length averages each kind of bond's median. The formation energy is from the elements' crystals and molecules, whose runs had their own cutoff and k-meshes, with no correction. The electrons' responses are plain r²SCAN's. ε∞ is from our DFT code, by perturbation theory on a 3×3×3 mesh, with the cells as VASP had relaxed them. The ions' part of κ is VASP's, with Born charges from a finite field at one k-point. The spectrum is VASP's, of independent electrons on a 3×3×3 mesh, with the empty bands raised by HSE06's shift. Tauc's line is fitted where α is 30,000 to 200,000 per cm, and no gap is given where it ends well below the cells' lowest transitions. The index is at 633 nm, from our DFT code's ε∞, with that spectrum's dispersion.", "check_against_measurements": {"summary": "Against measurements on dense films and bulk glasses of oxides and oxynitrides, this method's mean error, and its root-mean-square error in a change, were: density 1% low and 5% (45 cases); Young's modulus 18% low and 21% (29 cases); index 1% high and 3% (34 cases); dielectric constant κ 3% low and 37% (76 cases); Tauc gap 13% low and 23% (31 cases, and 1 with no value). Over amorphous materials of all sorts, they were 1% high and 2% for 50 bond lengths, and 1% high and 13% for 53 coordination numbers. No formation energy or thermal conductivity was compared. Those cases had ε∞ from VASP's finite field at one k-point, so the index and κ with our DFT code's ε∞ haven't been compared with measurements.", "properties": {"density": {"bar": "met", "least_change_taken_as_resolved": "12%"}, "Young's modulus": {"bar": "missed, with an error in a change of 21% (23% among films), against a bar of 11% and 64% for predicting no change", "least_change_taken_as_resolved": "26%"}, "refractive index": {"bar": "missed, with an error in a change of 4.1% among films, against a bar of 3.5% and 19% for predicting no change", "least_change_taken_as_resolved": "7%"}, "dielectric constant κ": {"bar": "missed, with an error in a change of 37% (45% among films), against a bar of 15% and 90% for predicting no change", "least_change_taken_as_resolved": "57%"}, "mean bond length": {"bar": "missed, with an error in a change of 2.7% among films, against a bar of 2% and 22% for predicting no change", "least_change_taken_as_resolved": "4%"}, "mean coordination number": {"bar": "missed, with an error in a change of 13% (15% among films), against a bar of 10% and 69% for predicting no change", "least_change_taken_as_resolved": "17%"}}}, "atoms_in_the_cell": {"Ga": 10, "O": 69, "Sn": 21, "W": 4}, "density_g_per_cm3": 6.181, "youngs_modulus_gpa": 96.986, "mean_coordination": 5.543, "mean_bond_length_angstrom": 2.006, "formation_energy_ev_per_atom": -1.853, "static_dielectric_constant": 13.449, "refractive_index": 2.046, "tauc_gap_ev": 3.064, "bulk_modulus_gpa": 94.33, "shear_modulus_gpa": 36.498, "electronic_dielectric_constant": 4.01, "hse06_gap_between_levels_at_gamma_ev": 2.846, "failures": [], "structure_from_the_learned_potential": {"cubic_cell_side_angstrom": 11.076, "positions_angstrom": {"Ga": [[2.97, 3.355, 6.923], [5.119, 5.468, 6.608], [1.252, 1.494, 4.438], [7.32, 6.859, 5.521], [3.764, 8.386, 10.336], [4.432, 5.511, 0.753], [10.196, 7.102, 5.247], [8.681, 7.823, 9.955], [8.325, 4.249, 3.834], [5.923, 6.995, 9.225]], "O": [[9.766, 3.794, 7.222], [8.795, 10.636, 4.894], [3.424, 0.527, 9.672], [6.915, 0.111, 0.13], [1.559, 4.832, 4.303], [0.378, 10.573, 10.415], [9.717, 5.33, 4.677], [8.847, 7.708, 6.337], [8.374, 8.202, 0.872], [4.503, 8.2, 8.622], [1.235, 0.634, 7.732], [5.74, 10.667, 8.508], [8.39, 2.505, 0.562], [4.79, 9.77, 11.013], [1.693, 2.372, 2.859], [3.002, 3.301, 8.906], [7.135, 3.128, 8.166], [2.949, 8.325, 6.292], [6.658, 3.367, 2.67], [4.864, 9.697, 4.763], [2.623, 5.804, 1.075], [10.444, 7.506, 10.725], [1.981, 8.263, 10.798], [7.327, 5.262, 6.597], [5.7, 7.225, 6.468], [5.29, 4.042, 5.317], [4.865, 6.988, 10.778], [9.844, 8.094, 3.724], [6.04, 9.598, 2.448], [3.651, 8.422, 1.952], [2.434, 2.45, 0.373], [3.76, 3.917, 2.389], [3.698, 10.707, 6.953], [5.976, 1.918, 9.921], [10.803, 2.225, 5.28], [7.12, 5.584, 4.057], [9.725, 8.967, 8.804], [2.414, 11.03, 1.585], [6.011, 0.929, 5.418], [2.755, 2.084, 5.515], [3.246, 5.23, 6.596], [5.31, 5.375, 8.456], [11.062, 2.243, 9.505], [6.976, 9.647, 6.477], [9.472, 3.14, 2.862], [0.285, 8.913, 1.804], [4.132, 6.436, 4.282], [0.528, 6.377, 6.201], [9.374, 4.444, 10.08], [1.935, 10.788, 4.775], [10.917, 0.403, 3.413], [1.119, 3.421, 7.09], [6.966, 8.57, 9.852], [4.141, 1.22, 3.353], [8.952, 5.444, 1.543], [1.307, 8.866, 8.373], [5.311, 4.17, 11.029], [9.259, 0.574, 7.412], [6.904, 8.131, 4.188], [7.79, 6.368, 9.199], [4.759, 2.674, 7.336], [1.611, 7.945, 3.909], [11.019, 9.389, 5.915], [7.617, 0.648, 2.929], [0.443, 6.207, 2.129], [5.497, 6.235, 2.113], [8.131, 2.776, 5.092], [0.202, 3.773, 0.976], [4.831, 1.32, 0.952]], "Sn": [[9.909, 7.339, 1.806], [4.03, 0.559, 5.185], [4.975, 9.083, 6.876], [1.715, 4.4, 2.3], [9.032, 9.763, 6.826], [8.329, 4.695, 8.243], [6.741, 1.766, 1.46], [6.883, 10.223, 4.379], [2.391, 6.62, 5.337], [9.229, 1.406, 3.983], [0.06, 4.362, 5.706], [0.305, 9.566, 3.804], [1.776, 9.981, 6.735], [10.69, 1.926, 7.564], [5.065, 7.947, 3.253], [1.901, 7.615, 1.814], [5.326, 4.695, 3.421], [6.521, 2.693, 6.276], [5.045, 3.535, 9.201], [1.868, 1.806, 9.629], [6.69, 9.281, 0.639]], "W": [[3.142, 1.477, 1.809], [9.518, 3.927, 0.715], [0.37, 8.953, 9.876], [5.2, 0.299, 9.982]]}}, "structure_relaxed_by_dft": {"cubic_cell_side_angstrom": 11.055, "positions_angstrom": {"Ga": [[2.965, 3.344, 6.922], [5.116, 5.461, 6.589], [1.244, 1.49, 4.438], [7.316, 6.846, 5.518], [3.757, 8.353, 10.325], [4.44, 5.49, 0.752], [10.185, 7.112, 5.242], [8.667, 7.829, 9.922], [8.318, 4.255, 3.796], [5.914, 6.986, 9.181]], "O": [[9.747, 3.811, 7.203], [8.788, 10.62, 4.881], [3.392, 0.494, 9.665], [6.9, 0.09, 0.125], [1.562, 4.827, 4.288], [0.439, 10.596, 10.38], [9.701, 5.331, 4.655], [8.831, 7.69, 6.347], [8.35, 8.188, 0.878], [4.459, 8.168, 8.602], [1.211, 0.638, 7.689], [5.692, 10.624, 8.48], [8.384, 2.466, 0.543], [4.771, 9.745, 11.006], [1.69, 2.367, 2.858], [2.988, 3.259, 8.902], [7.143, 3.103, 8.161], [2.942, 8.316, 6.288], [6.653, 3.367, 2.643], [4.848, 9.683, 4.765], [2.621, 5.794, 1.064], [10.424, 7.5, 10.703], [1.972, 8.236, 10.791], [7.299, 5.224, 6.581], [5.712, 7.228, 6.5], [5.277, 4.019, 5.294], [4.89, 6.975, 10.766], [9.823, 8.092, 3.704], [6.016, 9.599, 2.447], [3.65, 8.398, 1.958], [2.419, 2.428, 0.379], [3.758, 3.909, 2.377], [3.674, 10.701, 6.942], [5.965, 1.899, 9.906], [10.769, 2.228, 5.259], [7.106, 5.587, 4.044], [9.714, 8.991, 8.799], [2.393, 10.983, 1.631], [6.006, 0.938, 5.404], [2.748, 2.083, 5.505], [3.24, 5.216, 6.589], [5.292, 5.348, 8.447], [11.017, 2.252, 9.486], [6.969, 9.645, 6.472], [9.469, 3.129, 2.826], [0.286, 8.901, 1.783], [4.144, 6.43, 4.307], [0.532, 6.364, 6.2], [9.343, 4.44, 10.073], [1.928, 10.759, 4.748], [10.89, 0.406, 3.378], [1.111, 3.421, 7.074], [6.949, 8.57, 9.818], [4.155, 1.23, 3.347], [8.937, 5.413, 1.568], [1.302, 8.859, 8.364], [5.322, 4.136, 11.016], [9.228, 0.587, 7.396], [6.905, 8.128, 4.184], [7.783, 6.37, 9.159], [4.761, 2.663, 7.318], [1.614, 7.935, 3.906], [10.99, 9.359, 5.891], [7.592, 0.656, 2.917], [0.445, 6.195, 2.14], [5.492, 6.237, 2.116], [8.117, 2.776, 5.054], [0.218, 3.763, 0.963], [4.809, 1.291, 0.942]], "Sn": [[9.883, 7.311, 1.799], [4.026, 0.566, 5.179], [4.973, 9.092, 6.888], [1.718, 4.389, 2.285], [9.008, 9.754, 6.822], [8.312, 4.688, 8.235], [6.719, 1.761, 1.434], [6.87, 10.218, 4.373], [2.39, 6.613, 5.341], [9.21, 1.404, 3.959], [0.06, 4.364, 5.688], [0.309, 9.557, 3.78], [1.764, 9.963, 6.712], [10.656, 1.94, 7.543], [5.061, 7.94, 3.266], [1.898, 7.598, 1.816], [5.322, 4.688, 3.412], [6.528, 2.703, 6.264], [5.03, 3.508, 9.187], [1.834, 1.768, 9.623], [6.663, 9.242, 0.642]], "W": [[3.127, 1.46, 1.816], [9.504, 3.893, 0.724], [0.386, 8.954, 9.876], [5.177, 0.284, 9.972]]}}, "run_times": ["melt and quench on the learned potential PET-MAD-S 1.6, 6 runs (96 to 104 atoms): 8,340 to 12,938 s each on 4 vCPUs (AMD EPYC).", "r²SCAN response to a field in our DFT code, 4 runs (96 to 104 atoms): 29 to 36 s each on one H100."]}